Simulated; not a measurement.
{"formula": "CsNaZnCl4", "space_group": "P2_1/m", "property": "relaxed structure and formation energy", "method": {"name": "r²SCAN+rVV10", "program": "dft"}, "notes": ["A learned potential took the relaxation's first steps, and DFT finished it. No distortion of lower symmetry was looked for, except any that an order of spins or orbitals brings, so the crystal may be unstable against one.", "The hull is built from a list of measured and predicted phases of these elements, in the same method. Most of those were relaxed by a learned potential and then loosely by DFT, which in a few left the potential's cell as it was.", "A label such as Cl1 counts that element's sites, in the structure's order.", "The formation energy is relative to bcc Cs, bcc Na, hcp Zn and Cl₂ molecules.", "Our list of phases has no other structure of this formula, so none was compared.", "The gap of a halide in r²SCAN+rVV10 is typically 25 to 35% too narrow, by our tests."], "values": {"formation_energy_eV_per_atom": -1.926, "energy_above_hull_meV_per_atom": 21, "cohesive_energy_eV_per_atom": 3.19, "band_gap_eV": 5.15, "gap_is_direct": true, "least_direct_gap_eV": 5.15, "density_g_per_cm3": 3.08, "volume_Å3_per_atom": 27.98, "magnetic_order": "none", "dimensions_of_bonding": 3, "is_polar": false, "nearest_neighbours_Å": {"Zn–Cl": 2.23, "Na–Cl": 2.7, "Cs–Cl": 3.3}, "neighbours": {"Cs": "9 Cl at 3.30 to 3.90 Å and 1 Zn at 3.83 Å", "Na": "6 Cl at 2.70 to 3.18 Å [NaCl₆ trigonal prism; 2 more Cl at 3.81 Å]", "Zn": "4 Cl (1 at 2.23, 1 at 2.26 and 2 at 2.27 Å) [ZnCl₄ tetrahedron, angles 102 to 112°]", "Cl1": "1 Zn at 2.26 Å, 1 Na at 3.18 Å and 4 Cs (1 at 3.52, 2 at 3.61 and 1 at 3.90 Å)", "Cl2": "1 Zn at 2.23 Å, 1 Na at 2.70 Å and 1 Cs at 3.30 Å", "Cl3": "1 Zn at 2.27 Å, 2 Na at 2.86 and 2.90 Å and 2 Cs at 3.56 and 3.64 Å"}, "shortest_distances_of_other_pairs_Å": {"Na–Zn": 3.3}, "lowest_mixture_of_other_formulas": [{"formula": "CsZnCl3", "space_group": "Pnma", "share_of_atoms": 0.714, "formation_energy_eV_per_atom": -1.867, "structure_is_from": "our own calculations"}, {"formula": "NaCl", "space_group": "Fm-3m", "share_of_atoms": 0.286, "formation_energy_eV_per_atom": -2.147, "structure_is_from": "the Materials Project"}], "energy_above_that_mixture_meV_per_atom": 21}, "structure": {"cell": {"a": 6.437, "b": 7.005, "c": 9.237, "beta": 109.88}, "sites": [["Cs", "2e", 0.2406, 0.25, 0.4355], ["Na", "2e", 0.2929, 0.25, 0.9576], ["Zn", "2e", 0.7089, 0.25, 0.8256], ["Cl", "2e", 0.8782, 0.25, 0.6478], ["Cl", "2e", 0.9505, 0.25, 0.0646], ["Cl", "4f", 0.4738, -0.0022, 0.7883]], "relaxed_in": "r²SCAN+rVV10", "before_relaxation": {"source": "a calculated one from the Alexandria database", "space_group": "P2_1/m", "cell": {"a": 6.833, "b": 7.301, "c": 9.27, "beta": 108.01}, "sites": [["Cs", "2e", 0.241, 0.25, 0.4364], ["Na", "2e", 0.2999, 0.25, 0.9596], ["Zn", "2e", 0.7267, 0.25, 0.8292], ["Cl", "2e", 0.8887, 0.25, 0.6471], ["Cl", "2e", 0.9603, 0.25, 0.0623], ["Cl", "4f", 0.5, 0.0072, 0.7937]]}}, "notes_on_the_results": {"notes": ["Through its 6 Cl, Na shares edges with 2 Na and 2 Zn, and corners with 2 Zn. Through its 4 Cl, Zn shares edges with 2 Na, and corners with 2 Na. That count leaves out Cs.", "No moments survive from a start with parallel spins.", "The band gap is direct, at Γ."], "on_the_method": {"known_error": "On compounds with a large volume per atom in our tests, it missed measured formation enthalpies by 0.06 eV per atom and volumes by 1.7% on average. Its competing phases and elements may have used any of our builds. Put on one zero, their energies agreed within 0.13 meV per atom in nine of ten, but about one magnetic run in fifty ended in another state."}}, "run_times": {"relaxation_and_ground_state": ["The learned potential PET-MAD, first guess at the structure, which DFT may not use (14 atoms): 10 s on 4 vCPUs (AMD EPYC).", "r²SCAN+rVV10 single point (14 atoms, 24 k-points, spin-polarised): 24 s on 4 vCPUs (Intel Xeon).", "r²SCAN+rVV10 single point (14 atoms, 96 k-points): 11 s on 16 vCPUs (Intel Xeon).", "r²SCAN+rVV10 relaxation (14 atoms, 24 k-points, 6 steps): 13 s on 16 vCPUs (Intel Xeon).", "r²SCAN+rVV10 single point with band energies, 2 runs (14 atoms, 24 k-points): 7 s (bands at 22 k-points) and 13 s (bands at 84 k-points) on 16 vCPUs (Intel Xeon).", "Together these used 14 vCPU-minutes."]}}